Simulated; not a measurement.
{"formula": "La2Co2In2C", "space_group": "C2/m", "property": "relaxed structure and formation energy", "method": {"name": "r²SCAN", "program": "dft", "known_error": "On magnetic metals in our tests, it missed measured formation enthalpies by 0.08 eV per atom and volumes by 2% on average. Its competing phases and elements may have used any of our builds. Put on one zero, their energies agreed within 0.13 meV per atom in nine of ten, but about one magnetic run in fifty ended in another state."}, "notes": ["A learned potential took the relaxation's first steps, and DFT finished it. No distortion of lower symmetry was looked for, except any that an order of spins or orbitals brings, so the crystal may be unstable against one.", "The hull is built from a list of measured and predicted phases of these elements, in the same method. Most of those were relaxed by a learned potential and then loosely by DFT, which in a few left the potential's cell as it was.", "In our tests the cohesive energies of 22 transition metals missed by 0.4 eV per atom on average, and a compound carries its elements' errors in proportion.", "The states at the Fermi level are averaged over about 0.1 eV.", "Our list of phases has no other structure of this formula, so none was compared.", "r²SCAN puts the magnetic metals Cr, Fe and Co too low in energy beside many of their compounds, so one that has been made can seem unstable, most of all where that element is among its competing phases. In our tests, the formation energies of CoSb, Co₂P, Zr₂Co, HfCo₂, FeGe, FeSi and Cr₃Si lay about 0.1 to 0.2 eV per atom above measured ones, but those of Pt's alloys with Cr or Fe (CrPt₃, FePt, FePt₃ and Fe₃Pt) lay about as far below."], "caution": "Some of these results are doubtful; see the notes after them.", "values": {"formation_energy_eV_per_atom": -0.313, "energy_above_hull_meV_per_atom": 112, "cohesive_energy_eV_per_atom": 4.56, "band_gap_eV": 0.0, "states_at_fermi_level_per_eV_per_atom": 0.65, "unenhanced_sommerfeld_coefficient_mJ_per_K2_per_mol_of_atoms": 1.52, "density_g_per_cm3": 7.23, "volume_Å3_per_atom": 20.92, "magnetic_order": "antiferromagnetic", "kind_of_order_is_decided_in_this_method": true, "net_moment_μB_per_formula_unit": 0.0, "dimensions_of_bonding": 3, "is_polar": false, "nearest_neighbours_Å": {"Co–C": 1.72, "Co–In": 2.57, "La–C": 2.8}, "neighbours": {"La": "2 C at 2.80 Å (103° apart), 5 Co (1 at 3.10, 2 at 3.28 and 2 at 3.29 Å), 6 In at 3.47 to 3.55 Å and 3 La (1 at 3.49 and 2 at 4.03 Å) [1 more Co at 4.01 Å]", "Co": "1 C at 1.72 Å, 3 In (2 at 2.57 and 1 at 2.68 Å) and 5 La (1 at 3.10, 2 at 3.28 and 2 at 3.29 Å)", "In": "3 Co (2 at 2.57 and 1 at 2.68 Å), 3 In (1 at 3.36 and 2 at 3.37 Å) and 6 La at 3.47 to 3.55 Å", "C": "2 Co at 1.72 Å (180° apart) and 4 La at 2.80 Å [CCo₂La₄ octahedron, angles 77 to 103°]"}, "shortest_distances_of_other_pairs_Å": {"Co–Co": 3.44}, "lowest_mixture_of_other_formulas": [{"formula": "La3In5", "space_group": "Cmcm", "share_of_atoms": 0.286, "formation_energy_eV_per_atom": -0.686, "structure_is_by_analogy": true}, {"formula": "LaCoC2", "space_group": "Cc", "share_of_atoms": 0.286, "formation_energy_eV_per_atom": -0.307, "structure_is_from": "the Materials Project"}, {"formula": "LaIn", "space_group": "I4/mmm", "share_of_atoms": 0.214, "formation_energy_eV_per_atom": -0.66, "structure_is_from": "our own calculations"}, {"formula": "Co", "share_of_atoms": 0.214}], "energy_above_that_mixture_meV_per_atom": 112}, "structure": {"cell": {"a": 11, "b": 4.379, "c": 7.418, "beta": 124.93}, "sites": [["La", "4i", 0.4375, 0, 0.1696], ["Co", "4i", 0.1801, 0, 0.2286], ["In", "4i", 0.1789, 0, 0.5894], ["C", "2a", 0, 0, 0]], "relaxed_in": "r²SCAN", "before_relaxation": {"source": "a calculated one from the Alexandria database", "space_group": "C2/m", "cell": {"a": 10.827, "b": 4.411, "c": 7.403, "beta": 123.73}, "sites": [["La", "4i", 0.4359, 0, 0.1672], ["Co", "4i", 0.1826, 0, 0.2234], ["In", "4i", 0.1777, 0, 0.5854], ["C", "2a", 0, 0, 0]]}}, "notes_on_the_results": {"notes": ["The formation energy is relative to double hcp La, ferromagnetic fcc Co (lower in r²SCAN than its usual form), tetragonal In and graphite.", "DFT often gives a metal weak moments that the real one lacks, so this one's may not be real."]}, "run_times": {"relaxation_and_ground_state": ["The learned potential PET-OMat, first guess at the structure, which DFT may not use (7 atoms): 8 s on 4 vCPUs (AMD EPYC).", "r²SCAN single point, 3 runs (7 atoms): from 14 s (72 k-points, spin-polarised) to 15 s (360 k-points, light settings) on 4 vCPUs (AMD EPYC), summing to 44 s.", "r²SCAN single point, 15 runs: from 10 s (7 atoms, 672 k-points) to 44 s (14 atoms, 384 k-points, spin-polarised) on 16 vCPUs (AMD EPYC), summing to 5.2 min.", "r²SCAN relaxation, 3 runs: from 11 s (7 atoms, 240 k-points, 6 steps) to 37 s (14 atoms, 144 k-points, spin-polarised, 5 steps) on 16 vCPUs (AMD EPYC), summing to 63 s.", "r²SCAN single point with band energies (14 atoms, 384 k-points, bands at 218 k-points, spin-polarised): 89 s on 16 vCPUs (AMD EPYC).", "Together these used 2.1 vCPU-hours."]}}